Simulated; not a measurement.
{"subject": "Diffusion of Zn in place of Ni, with one Ni vacancy, along the (110) twin boundary of NiSi (MnP type)", "series": ["Vacancies, alone or with a guest, diffusing along the (110) twin boundary of NiSi (MnP type), in which the moving element changes", "Diffusion of Zn in place of Ni, with one Ni vacancy, along grain boundaries of NiSi (MnP type), in which the boundary changes"], "method": "Plane-wave PAW r²SCAN, at a cutoff of 480 eV, with no spin–orbit coupling, zero-point energy, tunnelling or entropy. The periodic cell has 144 sites and one defect, 8.3 Å from its images. Its size is fixed, as are the atoms at its second boundary, 12.5 Å away. The perfect crystal's cell has 96 sites, and meshes that are about as dense. A learned potential proposed the defect's forms and the hops between them, some of several atoms at once, within about 4.5 Å of the boundary. An optimiser of ours then relaxed on r²SCAN's forces the forms that might be lowest, and the forms and saddles of the lowest routes, aiming at 0.03 eV/Å, on 6 k-points and with a Gaussian smearing of 0.25 eV. Those runs had no spin. It passed by those of the host's hops that the potential, corrected by the case's DFT results, put about 0.3 eV or more under their route's top. Hops in which atoms pass from site to site in a ring round the cell, or that take an antisite about half its width from the rest of the defect, were left out. Each relaxed hop was traced from end to end, in steps that move no atom by more than about 1 Å, so a short one may have no points but its ends and its top. No frequencies were calculated. Each energy is a single point on 36 k-points, with a search for lower electronic states, extrapolated from a smearing of 0.15 eV. There the program solves a few k-points and interpolates to the rest, and the search's trials take a coarser mesh. The other methods are such single points on r²SCAN's deciding structures, on 36 k-points, scaled to their own volume of NiSi: PBEsol (360 eV, lengths × 0.9978) and RPBE (360 eV, lengths × 1.0162). Lengths, charges and moments are r²SCAN's. A route is a chain of hops that carries Zn on without end, at least partly along the named direction, and its migration barrier is its highest point over that defect's lowest form. A guest and its vacancy or extra atom travel together, within about half the cell's width, so routes on which they part are left out. Of the host's atoms only Ni was sent from site to site, so forms and routes with antisites weren't sought, though any that turned up count. They could raise or lower the barrier. Each migration barrier counts from the lowest state in its own cell, so where the boundary binds the mover it can have a higher one than the crystal and still carry more.", "known_errors": "In random cases without a gap, a second search, twice as hard and on another potential, changed the easiest direction's value by 0.03 eV on average (2% of the mean value), and by over 0.1 eV in 4 of 32, and the other direction's by 0.02 eV on average (1% of the mean value), and by over 0.1 eV in 3 of 32. In tests, mostly of metals' grain boundaries, a new search in a cell of about twice the area changed the easiest direction's value by 0.15 eV on average (8% of the mean value), and by over 0.1 eV in 7 of 12, and the other direction's by 0.13 eV on average (6% of the mean value), and by over 0.1 eV in 3 of 11. One ordered boundary or interface at 0 K isn't a real one, which is more disordered and has many routes. ", "lab_check": "Too few measurements could be compared to pass or fail our migration barriers in conducting compounds. The mean error of r²SCAN was 1.56 eV for 3 loosely measured activation energies of guests in films of TiN (205% of their size, with all of ours too high). Such measurements disagree widely, and a film may have open gaps between its grains.", "clean_boundary": {"method": "r²SCAN", "crystal": "MnP type", "disorientation_deg": 66.63, "energy_J_m2": 0.647, "excess_volume_A": -0.05, "work_of_separation_J_m2": 3.24, "roomiest_hole_radius_A": 1.94, "roomiest_hole_radius_in_the_bulk_A": 1.93, "repeat_in_coincidence_cells": 1, "found_by": "A search of 999 trials on interatomic potentials, ranked by the learned PET-MAD, varied the grains' slide, the boundary's number of atoms and its repeat, at the crystal's composition. r²SCAN relaxed the lowest candidates, and this is the lowest of those that ended soundly, or the simplest that ties with it."}, "doubts": ["Some of these results are doubtful; see the notes after them."], "in_the_perfect_crystal": [{"defect": "Zn in place of Ni, with one Ni vacancy", "searched": {"PET-MAD": {"starts": 44, "forms": 45, "paths": 295}, "r²SCAN": {"forms": 15, "paths": 4, "further_tops_looked_at": 13}}, "forms": [{"form": "A", "Zn": {"neighbours_A": {"Si": [2.37, 2.47, 2.47, 2.5, 2.52, 2.58], "Ni": [2.58, 2.62, 2.63, 2.69]}, "next_atom_beyond_those_A": 3.24, "Voronoi_volume_A3": 12.9, "from_the_nearest_Ni_site_A": 0.06, "Bader_charge_e": 0.17}, "emptiest_Ni_site_before_it_was_emptied": {"neighbours_A": {"Si": [2.26, 2.31, 2.31, 2.36, 2.39, 2.39], "Ni": [2.64, 2.64, 2.69, 2.69]}, "next_atom_beyond_those_A": 3.34, "Voronoi_volume_A3": 11.5}, "nearest_atom_to_that_site_now_A": 2.05, "Zn_to_that_A": 3.86, "over_the_lowest_form_eV": {"r²SCAN": 0.0}}, {"form": "B", "Zn": {"neighbours_A": {"Si": [2.38, 2.46, 2.47, 2.52, 2.57, 2.59], "Ni": [2.59, 2.61, 2.62, 2.74]}, "next_atom_beyond_those_A": 3.16, "Voronoi_volume_A3": 13.1, "from_the_nearest_Ni_site_A": 0.11, "Bader_charge_e": 0.16}, "emptiest_Ni_site_before_it_was_emptied": {"neighbours_A": {"Si": [2.26, 2.31, 2.31, 2.36, 2.39, 2.39], "Ni": [2.64, 2.64, 2.69, 2.69]}, "next_atom_beyond_those_A": 3.34, "Voronoi_volume_A3": 11.5}, "nearest_atom_to_that_site_now_A": 1.86, "Zn_to_that_A": 4.14, "over_the_lowest_form_eV": {"r²SCAN": 0.03}}, {"form": "C", "Zn": {"neighbours_A": {"Si": [2.38, 2.47, 2.48, 2.49, 2.53, 2.56], "Ni": [2.56, 2.61, 2.63, 2.69]}, "next_atom_beyond_those_A": 3.3, "Voronoi_volume_A3": 12.8, "from_the_nearest_Ni_site_A": 0.1, "Bader_charge_e": 0.14}, "emptiest_Ni_site_before_it_was_emptied": {"neighbours_A": {"Si": [2.26, 2.31, 2.31, 2.36, 2.39, 2.39], "Ni": [2.64, 2.64, 2.69, 2.69]}, "next_atom_beyond_those_A": 3.34, "Voronoi_volume_A3": 11.5}, "nearest_atom_to_that_site_now_A": 2.07, "Zn_to_that_A": 4.22, "over_the_lowest_form_eV": {"r²SCAN": 0.09}}, {"form": "D", "Zn": {"neighbours_A": {"Si": [2.39, 2.45, 2.46, 2.47, 2.48, 2.53], "Ni": [2.58, 2.59, 2.63]}, "next_atom_beyond_those_A": 3.31, "Voronoi_volume_A3": 13.3, "from_the_nearest_Ni_site_A": 0.07, "Bader_charge_e": 0.1}, "emptiest_Ni_site_before_it_was_emptied": {"neighbours_A": {"Si": [2.26, 2.31, 2.31, 2.36, 2.39, 2.39], "Ni": [2.64, 2.64, 2.69, 2.69]}, "next_atom_beyond_those_A": 3.34, "Voronoi_volume_A3": 11.5}, "nearest_atom_to_that_site_now_A": 2.2, "Zn_to_that_A": 2.64, "over_the_lowest_form_eV": {"r²SCAN": 0.14}}, {"form": "E", "Zn": {"neighbours_A": {"Si": [2.39, 2.44, 2.45, 2.47, 2.53, 2.54], "Ni": [2.6, 2.61, 2.61, 2.7]}, "next_atom_beyond_those_A": 3.46, "Voronoi_volume_A3": 12.7, "from_the_nearest_Ni_site_A": 0.08, "Bader_charge_e": 0.09}, "emptiest_Ni_site_before_it_was_emptied": {"neighbours_A": {"Si": [2.26, 2.31, 2.31, 2.36, 2.39, 2.39], "Ni": [2.64, 2.64, 2.69, 2.69]}, "next_atom_beyond_those_A": 3.34, "Voronoi_volume_A3": 11.5}, "nearest_atom_to_that_site_now_A": 2.07, "Zn_to_that_A": 3.27, "over_the_lowest_form_eV": {"r²SCAN": 0.22}}, {"form": "F", "Zn": {"neighbours_A": {"Ni": [2.33, 2.38, 2.51, 2.54], "Si": [2.44, 2.57]}, "next_atom_beyond_those_A": 2.85, "Voronoi_volume_A3": 14.6, "from_the_nearest_Ni_site_A": 2.12, "Bader_charge_e": 0.36}, "antisites": ["Si on Ni, 3.3 Å from the empty site", "Zn on Si, 2.4 Å from the empty site"], "element_of_the_empty_site": "Ni", "emptiest_Ni_site_before_it_was_emptied": {"neighbours_A": {"Si": [2.26, 2.31, 2.31, 2.36, 2.39, 2.39], "Ni": [2.64, 2.64, 2.69, 2.69]}, "next_atom_beyond_those_A": 3.34, "Voronoi_volume_A3": 11.5}, "nearest_atom_to_that_site_now_A": 0.12, "Zn_to_that_A": 2.5, "host_atoms_well_off_their_sites": 1, "over_the_lowest_form_eV": {"r²SCAN": 0.7}}], "main_hops": [{"hop": 1, "between_forms": ["F", "E"], "atoms_that_move_A": [["Si", 2.31], ["Zn", 2.07]], "Zn_at_the_top": {"neighbours_A": {"Ni": [2.44, 2.47, 2.73], "Si": [2.46, 2.47, 2.49, 2.55, 2.65, 2.8]}, "next_atom_beyond_those_A": 3.08, "Voronoi_volume_A3": 14.0, "Bader_charge_e": 0.28}, "top_over_its_two_ends_eV": {"r²SCAN": [0.4, 0.88]}, "top_over_the_lowest_form_eV": {"r²SCAN": 1.11}}, {"hop": 2, "between_forms": ["F", "F"], "atoms_that_move_A": [["Si", 2.04], ["Si", 2.04]], "Si_at_the_top": {"neighbours_A": {"Ni": [2.3], "Si": [2.39, 2.4, 2.43, 2.46], "Zn": [2.53]}, "next_atom_beyond_those_A": 2.84, "Voronoi_volume_A3": 14.1, "Bader_charge_e": 0.01}, "top_over_its_two_ends_eV": {"r²SCAN": [1.38, 1.38]}, "top_over_the_lowest_form_eV": {"r²SCAN": 2.08}}, {"hop": 3, "between_forms": ["E", "D"], "atoms_that_move_A": [["Ni", 2.75]], "Ni_at_the_top": {"neighbours_A": {"Si": [2.14, 2.23, 2.27, 2.64, 2.75], "Ni": [2.53, 2.76], "Zn": [2.77]}, "next_atom_beyond_those_A": 3.09, "Voronoi_volume_A3": 13.8, "Bader_charge_e": -0.41}, "top_over_its_two_ends_eV": {"r²SCAN": [1.89, 1.98]}, "top_over_the_lowest_form_eV": {"r²SCAN": 2.12}}], "lowest_route_in_any_direction": {"hops_in_a_repeat": 12, "repeat_A": 3.34, "highest_hop": 3, "migration_barrier_eV": {"r²SCAN": 2.12, "PBEsol": 2.11, "RPBE": 1.85}}}], "at_the_boundary": [{"defect": "Zn in place of Ni, with one Ni vacancy", "searched": {"PET-MAD": {"starts": 148, "forms": 161, "paths": 640}, "r²SCAN": {"forms": 38, "paths": 27, "further_tops_looked_at": 20}}, "forms": [{"form": "A", "Zn": {"height_A": 1.11, "neighbours_A": {"Si": [2.38, 2.39, 2.55, 2.75, 2.76], "Ni": [2.47, 2.58, 2.67, 2.68, 2.98]}, "next_atom_beyond_those_A": 2.99, "Voronoi_volume_A3": 13.8, "from_the_nearest_Ni_site_A": 0.28, "Bader_charge_e": 0.29}, "emptiest_Ni_site_before_it_was_emptied": {"height_A": 1.3, "neighbours_A": {"Si": [2.31, 2.31, 2.33, 2.34, 2.43, 2.64], "Ni": [2.6, 2.65, 2.67, 2.76, 2.77]}, "next_atom_beyond_those_A": 3.21, "Voronoi_volume_A3": 11.8}, "nearest_atom_to_that_site_now_A": 1.1, "Zn_to_that_A": 4.13, "host_atoms_well_off_their_sites": 1, "over_the_lowest_form_eV": {"r²SCAN": 0.0}}, {"form": "B", "Zn": {"height_A": 1.38, "neighbours_A": {"Si": [2.42, 2.46, 2.47, 2.54, 2.6, 2.93], "Ni": [2.61, 2.64, 2.66, 2.66, 2.67]}, "next_atom_beyond_those_A": 3.22, "Voronoi_volume_A3": 13.2, "from_the_nearest_Ni_site_A": 0.19, "Bader_charge_e": 0.28}, "emptiest_Ni_site_before_it_was_emptied": {"height_A": 2.73, "neighbours_A": {"Si": [2.25, 2.29, 2.31, 2.36, 2.39, 2.44], "Ni": [2.66, 2.68, 2.68, 2.76]}, "next_atom_beyond_those_A": 3.25, "Voronoi_volume_A3": 11.6}, "nearest_atom_to_that_site_now_A": 2.02, "Zn_to_that_A": 3.85, "over_the_lowest_form_eV": {"r²SCAN": 0.18}}, {"form": "C", "Zn": {"height_A": 2.61, "neighbours_A": {"Si": [2.36, 2.48, 2.51, 2.52, 2.55, 2.6], "Ni": [2.58, 2.65, 2.69, 2.71]}, "next_atom_beyond_those_A": 3.09, "Voronoi_volume_A3": 13.1, "from_the_nearest_Ni_site_A": 0.15, "Bader_charge_e": 0.21}, "emptiest_Ni_site_before_it_was_emptied": {"height_A": 1.3, "neighbours_A": {"Si": [2.31, 2.31, 2.33, 2.34, 2.43, 2.64], "Ni": [2.6, 2.65, 2.67, 2.76, 2.77]}, "next_atom_beyond_those_A": 3.21, "Voronoi_volume_A3": 11.8}, "nearest_atom_to_that_site_now_A": 2.01, "Zn_to_that_A": 3.93, "over_the_lowest_form_eV": {"r²SCAN": 0.35}}, {"form": "D", "Zn": {"height_A": 2.64, "neighbours_A": {"Si": [2.37, 2.42, 2.43, 2.52, 2.53, 2.55], "Ni": [2.67, 2.71, 2.73]}, "next_atom_beyond_those_A": 3.21, "Voronoi_volume_A3": 13.5, "from_the_nearest_Ni_site_A": 0.12, "Bader_charge_e": 0.06}, "emptiest_Ni_site_before_it_was_emptied": {"height_A": 1.33, "neighbours_A": {"Si": [2.28, 2.29, 2.33, 2.35, 2.4, 2.64], "Ni": [2.62, 2.65, 2.66, 2.66, 2.7]}, "next_atom_beyond_those_A": 3.34, "Voronoi_volume_A3": 11.4}, "nearest_atom_to_that_site_now_A": 2.03, "Zn_to_that_A": 2.63, "over_the_lowest_form_eV": {"r²SCAN": 0.87}}, {"form": "E", "Zn": {"height_A": 2.66, "neighbours_A": {"Si": [2.38, 2.43, 2.45, 2.51, 2.55, 2.63], "Ni": [2.56, 2.64, 2.67, 2.71]}, "next_atom_beyond_those_A": 3.21, "Voronoi_volume_A3": 13.0, "from_the_nearest_Ni_site_A": 0.11, "Bader_charge_e": 0.17}, "emptiest_Ni_site_before_it_was_emptied": {"height_A": 0.01, "neighbours_A": {"Si": [2.28, 2.29, 2.3, 2.33, 2.35, 2.4], "Ni": [2.6, 2.62, 2.66, 2.77]}, "next_atom_beyond_those_A": 3.25, "Voronoi_volume_A3": 11.2}, "nearest_atom_to_that_site_now_A": 2.17, "Zn_to_that_A": 4.12, "over_the_lowest_form_eV": {"r²SCAN": 1.06}}], "main_hops": [{"hop": 1, "between_forms": ["C", "B"], "atoms_that_move_A": [["Zn", 3.89]], "Zn_at_the_top": {"height_A": 1.3, "neighbours_A": {"Si": [2.28, 2.3, 2.45], "Ni": [2.42, 2.43]}, "next_atom_beyond_those_A": 2.78, "Voronoi_volume_A3": 15.1, "Bader_charge_e": 0.24}, "top_over_its_two_ends_eV": {"r²SCAN": [1.75, 1.91]}, "top_over_the_lowest_form_eV": {"r²SCAN": 2.1}}, {"hop": 2, "between_forms": ["C", "E"], "atoms_that_move_A": [["Ni", 2.86]], "Ni_at_the_top": {"height_A": 0.42, "neighbours_A": {"Si": [2.18, 2.21, 2.27, 2.43, 2.47], "Ni": [2.38]}, "next_atom_beyond_those_A": 3.03, "Voronoi_volume_A3": 13.2, "Bader_charge_e": -0.6}, "top_over_its_two_ends_eV": {"r²SCAN": [1.89, 1.19]}, "top_over_the_lowest_form_eV": {"r²SCAN": 2.24}}, {"hop": 3, "between_forms": ["D", "E"], "atoms_that_move_A": [["Ni", 2.68]], "Ni_at_the_top": {"height_A": 0.64, "neighbours_A": {"Si": [2.2, 2.21, 2.33, 2.4, 2.69], "Ni": [2.44, 2.51]}, "next_atom_beyond_those_A": 3.03, "Voronoi_volume_A3": 13.1, "Bader_charge_e": -0.41}, "top_over_its_two_ends_eV": {"r²SCAN": [1.41, 1.22]}, "top_over_the_lowest_form_eV": {"r²SCAN": 2.28}}], "lowest_route_along_[001]": {"hops_in_a_repeat": 32, "repeat_A": {"[001]": 5.57, "[1-10]": 6.11}, "highest_hop": 3, "migration_barrier_eV": {"r²SCAN": 2.28, "PBEsol": 2.24, "RPBE": 2.01}}, "lowest_route_along_[1-10]": {"hops_in_a_repeat": 32, "repeat_A": {"[001]": 5.57, "[1-10]": 6.11}, "highest_hop": 3, "migration_barrier_eV": {"r²SCAN": 2.28, "PBEsol": 2.24, "RPBE": 2.01}}}], "result": {"in the perfect crystal": {"migration_barrier_eV": {"r²SCAN": 2.12, "PBEsol": 2.11, "RPBE": 1.85}}, "along [001]": {"migration_barrier_eV": {"r²SCAN": 2.28, "PBEsol": 2.24, "RPBE": 2.01}}, "along [1-10]": {"migration_barrier_eV": {"r²SCAN": 2.28, "PBEsol": 2.24, "RPBE": 2.01}}, "segregation_energy_eV_negative_if_bound": {"r²SCAN": -0.95, "PBEsol": -0.89, "RPBE": -0.89}, "easiest_top_over_the_lowest_state_in_the_perfect_crystal_eV": {"r²SCAN": 1.33, "PBEsol": 1.35, "RPBE": 1.12}, "easiest_direction_less_the_perfect_crystal_eV": {"r²SCAN": 0.16, "PBEsol": 0.12, "RPBE": 0.16}, "agreement": "The methods agree on the sign. In r²SCAN, PBEsol and RPBE the migration barrier is higher along the boundary. They span 0.04 eV, or 25% of the largest.", "with_the_segregation_energy_counted": {"about": "That difference plus the segregation energy is the change in the activation energy of the flux that this defect carries, while it's dilute and in equilibrium with the perfect crystal. A strongly bound one soon fills its sites, and then gains less. Another defect may carry more.", "easiest_direction_less_the_perfect_crystal_eV": {"r²SCAN": -0.79, "PBEsol": -0.76, "RPBE": -0.72}, "agreement": "The methods agree on the sign. In r²SCAN, PBEsol and RPBE that flux has a lower activation energy along the boundary. They span 0.07 eV, or 9% of the largest."}, "log10_rates": {"about": "The common logarithm of (kT/h) exp(−E/kT), per second, with that migration barrier as E. The prefactor is assumed, and entropies and correlation are left out, so it may be off by a few powers of ten. It's for a defect that is already there.", "at_100_C": {"easiest direction": {"r²SCAN": -17.9, "PBEsol": -17.4, "RPBE": -14.3, "spread": 3.6}, "perfect crystal": {"r²SCAN": -15.7, "PBEsol": -15.6, "RPBE": -12.1, "spread": 3.6}}, "at_400_C": {"easiest direction": {"r²SCAN": -3.9, "PBEsol": -3.6, "RPBE": -1.9, "spread": 2.0}, "perfect crystal": {"r²SCAN": -2.7, "PBEsol": -2.7, "RPBE": -0.7, "spread": 2.0}}}}, "structures": {"of": "Zn in place of Ni, with one Ni vacancy, at the boundary, relaxed in r²SCAN", "cell_A": [[5.5689, 6.1081, 0.0], [-5.5689, 6.1081, 0.0], [0.0, 0.0, 25.0817]], "boundary_at_z_A": 12.54, "symbols": "Si Si Si Si Si Si Si Si Si Si Si Si Ni Ni Ni Ni Ni Ni Ni Ni Ni Ni Ni Ni Si Si Si Si Si Si Si Si Si Si Si Si Si Si Si Si Si Si Si Si Si Si Si Si Si Si Si Si Si Si Si Si Si Si Si Si Si Si Si Si Si Si Si Si Si Si Si Si Si Si Si Si Si Si Si Si Si Si Si Si Ni Ni Ni Ni Ni Ni Ni Ni Ni Ni Ni Ni Ni Ni Ni Ni Ni Ni Ni Ni Ni Ni Ni Ni Ni Ni Ni Ni Ni Ni Ni Ni Ni Ni Ni Ni Ni Ni Ni Ni Ni Ni Ni Ni Ni Ni Ni Ni Ni Ni Ni Ni Ni Ni Ni Ni Ni Ni Zn", "lowest_form_A": [[4.61, 3.31, 0.41], [3.81, 0.9, 0.97], [0.95, 5.47, 1.93], [3.74, 2.42, 23.15], [1.02, 3.96, 24.11], [1.82, 0.26, 24.67], [4.61, 9.42, 0.41], [3.81, 7.01, 0.97], [0.95, 11.58, 1.93], [3.74, 8.52, 23.15], [1.02, 10.06, 24.11], [1.82, 6.37, 24.67], [5.26, 5.53, 0.01], [3.11, 4.83, 1.3], [0.39, 1.62, 1.34], [3.17, 4.68, 23.75], [0.33, 1.78, 23.78], [2.47, 2.48, 25.08], [5.26, 11.64, 0.01], [3.11, 10.94, 1.3], [0.39, 7.73, 1.34], [3.17, 10.78, 23.75], [0.33, 7.89, 23.78], [2.47, 8.59, 25.08], [1.9, 3.08, 2.24], [4.67, 1.53, 3.28], [3.72, 5.16, 3.63], [0.95, 3.66, 4.63], [1.87, 1.23, 5.09], [4.64, 5.8, 6.06], [3.69, 3.35, 6.48], [0.95, 1.81, 7.41], [1.89, 5.47, 7.88], [4.63, 4.0, 8.92], [3.77, 1.52, 9.27], [0.94, 6.12, 10.33], [1.63, 3.76, 10.6], [4.63, 2.19, 11.58], [3.78, 5.9, 12.16], [0.93, 2.83, 13.14], [1.78, 5.27, 13.55], [4.57, 0.72, 14.42], [3.68, 3.12, 14.78], [0.92, 4.64, 15.85], [1.83, 0.97, 16.26], [4.62, 2.48, 17.2], [3.71, 4.91, 17.65], [0.92, 0.34, 18.64], [1.85, 2.78, 19.03], [4.63, 4.31, 20.0], [3.73, 0.63, 20.44], [0.93, 2.12, 21.46], [1.87, 4.6, 21.81], [4.67, 0.03, 22.85], [1.89, 9.19, 2.24], [4.67, 7.64, 3.27], [3.73, 11.27, 3.62], [0.94, 9.77, 4.66], [1.86, 7.34, 5.09], [4.66, 11.9, 6.07], [3.71, 9.46, 6.44], [0.94, 7.92, 7.44], [1.84, 11.6, 7.86], [4.62, 10.07, 8.8], [3.7, 7.62, 9.27], [0.84, 12.15, 10.26], [1.86, 9.84, 10.63], [4.7, 8.37, 11.53], [4.59, 11.25, 11.61], [1.0, 8.98, 12.98], [1.87, 11.37, 13.47], [4.64, 6.8, 14.5], [3.68, 9.19, 14.81], [0.91, 10.75, 15.8], [1.84, 7.11, 16.2], [4.59, 8.6, 17.24], [3.71, 11.04, 17.64], [0.91, 6.44, 18.62], [1.84, 8.89, 19.01], [4.63, 10.42, 20.0], [3.72, 6.73, 20.44], [0.93, 8.23, 21.45], [1.87, 10.7, 21.81], [4.67, 6.14, 22.85], [5.23, 3.76, 2.73], [2.46, 0.79, 2.86], [0.35, 5.92, 4.16], [3.14, 2.94, 4.2], [5.23, 1.96, 5.54], [2.45, 5.08, 5.56], [0.37, 4.08, 6.92], [3.15, 1.07, 7.01], [5.27, 0.08, 8.35], [2.45, 3.21, 8.42], [0.31, 2.25, 9.6], [3.13, 5.39, 9.85], [5.23, 4.34, 11.25], [3.02, 3.65, 12.48], [0.35, 0.58, 12.56], [2.39, 1.38, 14.01], [5.21, 4.55, 13.89], [0.33, 2.41, 15.38], [3.12, 5.37, 15.43], [5.21, 0.24, 16.7], [2.44, 3.21, 16.76], [0.33, 4.18, 18.09], [3.12, 1.07, 18.16], [5.22, 2.05, 19.51], [2.43, 5.04, 19.56], [0.34, 6.01, 20.89], [3.13, 2.88, 20.92], [5.24, 3.85, 22.22], [2.43, 0.71, 22.36], [5.23, 9.86, 2.73], [2.46, 6.9, 2.87], [0.35, 12.02, 4.16], [3.13, 9.04, 4.19], [5.24, 8.07, 5.51], [2.45, 11.19, 5.56], [0.32, 10.18, 6.97], [3.13, 7.2, 7.0], [5.22, 6.22, 8.31], [2.45, 9.34, 8.37], [0.38, 8.39, 9.65], [3.15, 11.51, 9.75], [2.48, 7.59, 11.22], [3.16, 9.73, 12.53], [0.33, 6.75, 12.59], [2.47, 7.44, 13.89], [5.18, 10.66, 13.92], [0.33, 8.52, 15.29], [3.12, 11.49, 15.4], [5.21, 6.33, 16.74], [2.42, 9.33, 16.75], [0.33, 10.29, 18.08], [3.11, 7.17, 18.15], [5.22, 8.16, 19.52], [2.44, 11.15, 19.56], [0.34, 12.12, 20.89], [3.12, 8.99, 20.92], [5.24, 9.96, 22.22], [2.43, 6.82, 22.35], [2.44, 1.27, 11.43]], "top_of_the_easiest_route_A": [[4.61, 3.31, 0.41], [3.81, 0.9, 0.97], [0.95, 5.47, 1.93], [3.74, 2.42, 23.15], [1.02, 3.96, 24.11], [1.82, 0.26, 24.67], [4.61, 9.42, 0.41], [3.81, 7.01, 0.97], [0.95, 11.58, 1.93], [3.74, 8.52, 23.15], [1.02, 10.06, 24.11], [1.82, 6.37, 24.67], [5.26, 5.53, 0.01], [3.11, 4.83, 1.3], [0.39, 1.62, 1.34], [3.17, 4.68, 23.75], [0.33, 1.78, 23.78], [2.47, 2.48, 25.08], [5.26, 11.64, 0.01], [3.11, 10.94, 1.3], [0.39, 7.73, 1.34], [3.17, 10.78, 23.75], [0.33, 7.89, 23.78], [2.47, 8.59, 25.08], [1.9, 3.07, 2.24], [4.68, 1.51, 3.28], [3.72, 5.15, 3.63], [0.94, 3.62, 4.64], [1.86, 1.2, 5.1], [4.66, 5.76, 6.09], [3.72, 3.32, 6.46], [0.93, 1.77, 7.47], [1.78, 5.43, 7.84], [4.73, 3.82, 8.86], [3.68, 1.45, 9.3], [0.77, 5.88, 10.3], [1.78, 3.53, 10.65], [4.63, 2.1, 11.66], [3.79, 5.84, 12.38], [0.88, 2.88, 12.95], [1.61, 5.46, 13.34], [4.62, 0.7, 14.47], [3.68, 3.12, 14.8], [0.93, 4.72, 15.78], [1.86, 1.05, 16.21], [4.6, 2.54, 17.23], [3.7, 4.98, 17.61], [0.93, 0.38, 18.63], [1.85, 2.82, 19.01], [4.62, 4.34, 20.0], [3.73, 0.65, 20.45], [0.94, 2.14, 21.45], [1.87, 4.61, 21.81], [4.67, 0.04, 22.85], [1.9, 9.18, 2.24], [4.67, 7.62, 3.28], [3.72, 11.25, 3.63], [0.95, 9.74, 4.64], [1.87, 7.3, 5.1], [4.64, 11.87, 6.06], [3.68, 9.4, 6.47], [0.9, 7.88, 7.48], [1.9, 11.52, 7.91], [4.66, 9.99, 8.89], [3.75, 7.62, 9.26], [0.98, 12.09, 10.34], [1.84, 9.64, 10.66], [4.26, 8.08, 11.55], [3.94, 11.9, 12.2], [0.96, 9.12, 13.18], [1.81, 11.45, 13.5], [4.68, 6.89, 14.52], [3.71, 9.25, 14.85], [0.92, 10.78, 15.85], [1.86, 7.12, 16.21], [4.62, 8.64, 17.24], [3.72, 11.06, 17.66], [0.93, 6.49, 18.63], [1.84, 8.92, 19.03], [4.63, 10.44, 20.0], [3.73, 6.76, 20.44], [0.94, 8.25, 21.46], [1.87, 10.72, 21.82], [4.67, 6.14, 22.85], [5.23, 3.75, 2.73], [2.46, 0.78, 2.86], [0.35, 5.89, 4.16], [3.13, 2.92, 4.2], [5.24, 1.92, 5.54], [2.45, 5.04, 5.57], [0.32, 4.01, 6.92], [3.12, 1.04, 7.02], [5.2, 0.02, 8.32], [2.47, 3.2, 8.37], [0.36, 2.11, 9.71], [2.49, 1.32, 11.28], [5.23, 4.32, 11.26], [3.09, 3.65, 12.55], [0.34, 0.64, 12.53], [2.44, 1.43, 13.91], [5.17, 4.63, 13.93], [0.36, 2.49, 15.33], [3.11, 5.42, 15.34], [5.22, 0.28, 16.74], [2.42, 3.28, 16.74], [0.34, 4.23, 18.08], [3.12, 1.1, 18.15], [5.22, 2.08, 19.52], [2.44, 5.07, 19.55], [0.34, 6.03, 20.89], [3.13, 2.9, 20.92], [5.23, 3.86, 22.22], [2.43, 0.72, 22.35], [5.23, 9.86, 2.73], [2.46, 6.89, 2.87], [0.34, 12.0, 4.17], [3.13, 9.02, 4.2], [5.23, 8.03, 5.54], [2.45, 11.16, 5.58], [0.37, 10.15, 6.93], [3.12, 7.12, 7.03], [5.27, 6.13, 8.38], [2.44, 9.26, 8.41], [0.32, 8.23, 9.72], [3.16, 11.4, 9.84], [5.16, 10.22, 11.23], [3.08, 9.74, 12.58], [1.2, 7.33, 11.9], [2.51, 7.53, 13.95], [5.16, 10.72, 13.9], [0.32, 8.53, 15.33], [3.1, 11.53, 15.45], [5.23, 6.39, 16.72], [2.43, 9.36, 16.78], [0.33, 10.33, 18.1], [3.12, 7.21, 18.16], [5.23, 8.19, 19.52], [2.44, 11.18, 19.57], [0.34, 12.14, 20.89], [3.13, 9.01, 20.93], [5.24, 9.97, 22.22], [2.43, 6.83, 22.35], [3.22, 5.32, 9.9]]}, "notes_on_the_results": {"doubts": ["For Zn in place of Ni, with one Ni vacancy, in the perfect crystal: its route in any direction passes a form with an atom on another element's site, and such routes weren't sought systematically."]}, "run_times": ["search for forms and paths on the learned potential PET-MAD (143 atoms): 5,334 s on 16 vCPUs (AMD EPYC).", "r²SCAN relaxations of forms, paths and saddles in the DFT code, 22 runs (143 atoms): 11 to 153 s each on one H100.", "force constants on the learned potential PET-MAD, from which DFT's optimiser starts, 16 runs (143 atoms): 42 to 367 s each on 8 vCPUs (AMD EPYC, Intel Xeon).", "search for forms and paths on the learned potential PET-MAD, 17 runs (95 to 143 atoms): 4 to 2,251 s each on 8 vCPUs (AMD EPYC, Intel Xeon).", "r²SCAN single point, with a search for lower electronic states, in the DFT code, 8 runs (143 atoms): 36 to 51 s each on one H100.", "PBEsol stresses of the perfect crystal, for its lattice, in the DFT code (8 atoms): 54 s on 16 vCPUs (AMD EPYC).", "PBEsol single point, with a search for lower electronic states, in the DFT code, 3 runs (143 atoms): 20 to 24 s each on one H100.", "RPBE stresses of the perfect crystal, for its lattice, in the DFT code (8 atoms): 49 s on 16 vCPUs (AMD EPYC).", "RPBE single point, with a search for lower electronic states, in the DFT code, 3 runs (143 atoms): 19 to 25 s each on one H100.", "r²SCAN single point, with a search for lower electronic states, in the DFT code (144 atoms): 32 s on one H200.", "PBEsol single point, with a search for lower electronic states, in the DFT code (144 atoms): 21 s on one H200.", "RPBE single point, with a search for lower electronic states, in the DFT code (144 atoms): 19 s on one H200.", "r²SCAN relaxations of forms, paths and saddles in the DFT code, 20 runs (95 atoms): 161 to 1,197 s each on 8 vCPUs (AMD EPYC 9755).", "r²SCAN single point, with a search for lower electronic states, in the DFT code, 10 runs (95 to 96 atoms): 413 to 800 s each on 8 vCPUs (AMD EPYC, AMD EPYC 9755).", "PBEsol single point, with a search for lower electronic states, in the DFT code, 5 runs (95 to 96 atoms): 172 to 312 s each on 8 vCPUs (AMD EPYC, AMD EPYC 9755).", "RPBE single point, with a search for lower electronic states, in the DFT code, 5 runs (95 to 96 atoms): 156 to 289 s each on 8 vCPUs (AMD EPYC, AMD EPYC 9755)."]}